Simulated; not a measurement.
{"material": "amorphous Si₈₅Y₁₅ oxynitride with 63% N", "family": "silicate glasses and oxynitrides", "design": {"base": "Si", "second": "Y", "second_percent": 15, "third": null, "third_percent": 0, "fourth": null, "fourth_percent": 0, "nitrogen": 63}, "nominal_atomic_percent": {"N": 37.43, "O": 21.98, "Si": 34.5, "Y": 6.09}, "method": "One cell of this glass, which learned potentials quenched from the melt and DFT then relaxed. One cell's values scatter about the glass's. Springs kept the hot anions from pairing. So fast a quench leaves more disorder than a real glass has, and the composition may really crystallise or unmix. VASP then calculated the cells in r²SCAN+rVV10 at one k-point, without spin. A cell counts as relaxed if no force is over 0.15 eV/Å. A learned potential proposes how the ions follow a strain or a field, and directions in which it slides are pinned. That can leave one cell's modulus a fifth too high. The moduli are Voigt's averages, an upper bound. Neighbours are counted within 1.32 times the cation's usual distance to its three nearest anions, and their means are over the cations. The mean bond length averages each kind of bond's median. The formation energy is from the elements' crystals and molecules, whose runs had their own cutoff and k-meshes, with no correction. The electrons' responses are plain r²SCAN's. The spectrum is of independent electrons on a finer mesh, with the empty bands raised by HSE06's shift. Tauc's line is fitted where α is 30,000 to 200,000 per cm, and no gap is given where it ends well below the cells' lowest transitions. The index is at 633 nm, from ε∞ in a finite field, with that spectrum's dispersion.", "check_against_measurements": {"summary": "Against measurements on dense films and bulk glasses of oxides and oxynitrides, this method's mean error, and its root-mean-square error in a change, were: density 1% low and 5% (45 cases); Young's modulus 18% low and 21% (29 cases); index 1% high and 3% (34 cases); dielectric constant κ 3% low and 37% (76 cases); Tauc gap 13% low and 23% (31 cases, and 1 with no value). Over amorphous materials of all sorts, they were 1% high and 2% for 50 bond lengths, and 1% high and 13% for 53 coordination numbers. No formation energy or thermal conductivity was compared.", "properties": {"density": {"bar": "met", "least_change_taken_as_resolved": "12%"}, "Young's modulus": {"bar": "missed, with an error in a change of 21% (23% among films), against a bar of 11% and 64% for predicting no change", "least_change_taken_as_resolved": "26%"}, "refractive index": {"bar": "missed, with an error in a change of 4.1% among films, against a bar of 3.5% and 19% for predicting no change", "least_change_taken_as_resolved": "7%"}, "dielectric constant κ": {"bar": "missed, with an error in a change of 37% (45% among films), against a bar of 15% and 90% for predicting no change", "least_change_taken_as_resolved": "45%"}, "Tauc gap": {"bar": "missed, with an error in a change of 23%, against a bar of 9% and 39% for predicting no change", "least_change_taken_as_resolved": "26%"}, "mean bond length": {"bar": "missed, with an error in a change of 2.7% among films, against a bar of 2% and 22% for predicting no change", "least_change_taken_as_resolved": "4%"}, "mean coordination number": {"bar": "missed, with an error in a change of 13% (15% among films), against a bar of 10% and 69% for predicting no change", "least_change_taken_as_resolved": "17%"}}}, "atoms_in_the_cell": {"N": 38, "O": 22, "Si": 35, "Y": 6}, "density_g_per_cm3": 3.325, "youngs_modulus_gpa": 174.043, "mean_coordination": 4.415, "mean_bond_length_angstrom": 1.87, "formation_energy_ev_per_atom": -1.849, "static_dielectric_constant": 11.156, "refractive_index": 1.929, "tauc_gap_ev": 4.667, "bulk_modulus_gpa": 121.563, "shear_modulus_gpa": 68.989, "electronic_dielectric_constant": 3.624, "hse06_gap_between_levels_at_gamma_ev": 4.545, "failures": [], "structure_from_the_learned_potential": {"cubic_cell_side_angstrom": 10.627, "positions_angstrom": {"N": [[2.336, 8.907, 0.256], [0.586, 2.62, 3.704], [7.552, 10.208, 8.97], [2.245, 3.104, 0.856], [3.556, 5.929, 4.99], [6.09, 1.708, 7.299], [1.663, 5.986, 0.666], [8.0, 9.092, 4.649], [8.751, 1.012, 6.041], [4.715, 0.96, 4.822], [8.871, 2.177, 8.356], [10.469, 4.173, 10.207], [0.3, 4.448, 5.225], [6.753, 1.97, 10.393], [5.257, 9.146, 0.414], [5.838, 8.206, 3.169], [6.636, 2.178, 3.196], [7.606, 9.856, 1.966], [1.5, 0.494, 1.756], [10.061, 5.373, 2.722], [3.153, 6.812, 9.123], [7.93, 4.483, 9.608], [4.06, 4.993, 1.778], [1.509, 6.11, 7.01], [5.877, 9.6, 6.579], [9.507, 6.623, 5.375], [5.934, 7.797, 8.626], [3.27, 7.6, 2.297], [5.656, 6.785, 0.74], [2.045, 4.755, 3.031], [5.261, 3.776, 5.016], [8.352, 8.211, 7.34], [1.755, 0.417, 4.625], [9.786, 0.31, 3.167], [2.727, 2.945, 5.496], [7.692, 4.752, 3.898], [10.3, 9.441, 5.476], [3.668, 0.881, 10.47]], "O": [[1.2, 8.921, 3.125], [9.162, 0.587, 0.185], [9.676, 4.991, 7.659], [3.587, 0.735, 6.935], [7.663, 3.659, 6.371], [3.877, 7.607, 6.831], [0.492, 2.18, 6.72], [3.869, 4.636, 7.313], [10.603, 0.005, 8.154], [3.81, 9.437, 8.754], [6.517, 4.268, 1.364], [0.371, 7.403, 9.601], [3.802, 10.018, 2.29], [8.376, 7.227, 2.813], [2.09, 8.315, 5.405], [5.1, 4.41, 9.892], [6.558, 5.967, 6.071], [9.954, 8.927, 1.008], [2.252, 4.235, 9.128], [8.539, 3.193, 1.52], [7.966, 7.534, 10.181], [3.971, 2.458, 2.861]], "Si": [[10.576, 5.59, 6.37], [9.089, 10.488, 4.724], [1.012, 2.935, 5.381], [8.937, 5.992, 3.783], [4.877, 7.986, 1.812], [7.67, 2.111, 6.911], [2.721, 6.039, 2.078], [9.064, 8.257, 5.791], [1.17, 9.404, 4.692], [2.621, 6.911, 5.937], [2.68, 5.441, 8.154], [1.428, 4.347, 10.552], [6.958, 9.169, 7.795], [1.892, 7.364, 10.2], [0.482, 4.346, 3.487], [7.459, 8.621, 3.083], [7.458, 3.532, 2.701], [9.407, 3.919, 8.979], [2.399, 1.434, 0.772], [5.264, 5.167, 0.665], [5.211, 2.375, 4.032], [3.089, 1.226, 5.414], [6.361, 7.927, 10.321], [4.22, 7.931, 8.367], [6.756, 4.536, 5.321], [9.992, 1.173, 7.303], [7.487, 3.444, 0.23], [3.743, 9.78, 10.337], [5.219, 0.502, 6.455], [0.762, 1.022, 3.203], [9.203, 10.253, 1.612], [2.402, 9.208, 2.026], [7.977, 1.012, 9.689], [3.111, 3.689, 2.245], [3.774, 4.384, 5.633]], "Y": [[7.563, 6.141, 8.084], [5.446, 7.736, 5.244], [9.764, 6.532, 0.797], [4.758, 2.494, 8.996], [9.657, 9.161, 9.376], [5.707, 0.437, 1.766]]}}, "structure_relaxed_by_dft": {"cubic_cell_side_angstrom": 10.623, "positions_angstrom": {"N": [[2.31, 8.917, 0.244], [0.581, 2.623, 3.697], [7.541, 10.193, 8.979], [2.241, 3.103, 0.874], [3.557, 5.919, 4.993], [6.088, 1.708, 7.31], [1.648, 5.99, 0.662], [7.998, 9.088, 4.644], [8.746, 1.015, 6.04], [4.711, 0.956, 4.825], [8.863, 2.165, 8.356], [10.475, 4.119, 10.205], [0.294, 4.443, 5.225], [6.745, 1.963, 10.402], [5.231, 9.134, 0.397], [5.818, 8.22, 3.164], [6.649, 2.166, 3.207], [7.603, 9.841, 1.95], [1.505, 0.488, 1.757], [10.065, 5.386, 2.719], [3.154, 6.811, 9.122], [7.94, 4.472, 9.607], [4.056, 5.003, 1.763], [1.517, 6.104, 7.01], [5.875, 9.6, 6.579], [9.511, 6.621, 5.371], [5.934, 7.794, 8.62], [3.253, 7.616, 2.278], [5.676, 6.789, 0.75], [2.049, 4.762, 3.026], [5.266, 3.771, 5.018], [8.351, 8.206, 7.335], [1.755, 0.424, 4.625], [9.779, 0.308, 3.161], [2.726, 2.944, 5.481], [7.703, 4.74, 3.909], [10.295, 9.442, 5.476], [3.657, 0.888, 10.45]], "O": [[1.192, 8.93, 3.129], [9.162, 0.577, 0.181], [9.682, 4.986, 7.665], [3.587, 0.751, 6.948], [7.653, 3.667, 6.401], [3.878, 7.606, 6.826], [0.495, 2.176, 6.72], [3.877, 4.611, 7.318], [10.609, 0.006, 8.156], [3.805, 9.431, 8.738], [6.516, 4.257, 1.372], [0.364, 7.385, 9.573], [3.794, 10.034, 2.275], [8.352, 7.22, 2.82], [2.095, 8.31, 5.395], [5.124, 4.42, 9.885], [6.555, 5.975, 6.065], [9.956, 8.913, 1.01], [2.265, 4.233, 9.14], [8.543, 3.193, 1.523], [7.969, 7.528, 10.168], [3.995, 2.464, 2.846]], "Si": [[10.577, 5.588, 6.373], [9.083, 10.487, 4.719], [1.008, 2.93, 5.378], [8.937, 5.989, 3.784], [4.863, 7.988, 1.805], [7.668, 2.106, 6.918], [2.714, 6.049, 2.071], [9.062, 8.253, 5.788], [1.17, 9.407, 4.699], [2.623, 6.907, 5.93], [2.692, 5.434, 8.158], [1.425, 4.341, 10.562], [6.956, 9.16, 7.794], [1.883, 7.366, 10.19], [0.487, 4.353, 3.484], [7.443, 8.617, 3.08], [7.464, 3.524, 2.711], [9.414, 3.9, 8.98], [2.395, 1.437, 0.766], [5.276, 5.178, 0.671], [5.22, 2.368, 4.036], [3.086, 1.23, 5.421], [6.36, 7.929, 10.315], [4.221, 7.924, 8.363], [6.758, 4.533, 5.327], [9.988, 1.17, 7.302], [7.488, 3.439, 0.23], [3.725, 9.783, 10.319], [5.218, 0.504, 6.461], [0.757, 1.025, 3.199], [9.2, 10.243, 1.609], [2.379, 9.233, 2.013], [7.964, 1.002, 9.692], [3.12, 3.696, 2.248], [3.774, 4.374, 5.628]], "Y": [[7.556, 6.127, 8.088], [5.453, 7.739, 5.242], [9.744, 6.544, 0.798], [4.731, 2.515, 8.975], [9.668, 9.157, 9.366], [5.703, 0.429, 1.77]]}}, "run_times": ["melt and quench on the learned potential PET-MAD-S 1.6 (with VASP's single points, to correct its pressure), 6 runs (101 atoms): 4,649 to 5,017 s each on 4 vCPUs (Intel Xeon).", "r²SCAN+rVV10 relaxation in VASP, 6 runs (101 atoms): 337 to 1,490 s each on 16 vCPUs (AMD EPYC, Intel Xeon).", "r²SCAN response to a field in VASP, 4 runs (101 atoms): 1,224 to 1,727 s each on 16 vCPUs (AMD EPYC).", "r²SCAN+rVV10 force constants in VASP, 4 runs (101 atoms): 470 to 532 s each on 16 vCPUs (AMD EPYC).", "r²SCAN+rVV10 elastic constants in VASP, 6 runs (101 atoms): 651 to 1,500 s each on 16 vCPUs (AMD EPYC, Intel Xeon).", "HSE06 levels in VASP, 4 runs (101 atoms): 130 to 212 s each on 16 vCPUs (AMD EPYC, Intel Xeon).", "r²SCAN optical spectrum in VASP, 4 runs (101 atoms): 468 to 763 s each on 16 vCPUs (AMD EPYC)."]}